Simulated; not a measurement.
{"formula": "Sr2MnRh2", "space_group": "Immm", "property": "Bader charges", "method": {"name": "r²SCAN, with Bader's analysis of the density", "program": "our DFT code", "known_error": "In our tests on over 100 crystals, our DFT code's and VASP's mean charges of an element differed by 0.01 e in the median, and by about 0.3 e at most, in perchlorates, where our DFT code's match a calculation with all the electrons."}, "notes": ["A Bader charge is not an oxidation state: in a salt it's usually smaller, and in an alloy it also counts how the atoms share the space.", "Our own script averages the atoms' charges, and gives any maximum of the density on a bond between two like atoms of a non-metal or metalloid to those atoms.", "Electrons between the atoms, as in an electride, count as an atom's unless the density has a maximum there.", "The remaining notes are on the crystal's structure and ground state.", "r²SCAN can give a metal moments that are too large, or that the real one lacks, and can choose the wrong order."], "structure": {"cell": {"a": 4.163, "b": 5.882, "c": 9.441}, "sites": [["Sr", "4i", 0, 0, 0.3026], ["Mn", "2b", 0, 0.5, 0.5], ["Rh", "4g", 0, 0.2534, 0]], "relaxed_in": "r²SCAN", "starting_structure": "a calculated one from the Alexandria database"}, "values": {"mean_charges_e": {"Sr": 1.25, "Mn": 0.29, "Rh": -1.39}, "mean_basin_volumes_Å3": {"Sr": 19.6, "Mn": 19.3, "Rh": 28.5}}, "ground_state": {"method": "r²SCAN", "program": "our DFT code", "energy_above_hull_meV_per_atom": 12, "magnetic_order": "antiferromagnetic"}, "run_times": {"this_property": ["Our DFT code, r²SCAN single point with Bader charges (10 atoms, 384 k-points, spin-polarised): 59 s on 16 vCPUs (AMD EPYC)."]}}